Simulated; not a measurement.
{"fragment": "Sc(acac)3", "formula": "ScC15H21O6", "covered_by": "C2H5*, 7 in the cell, or 3.4 a nm²", "abbreviations": {"acac": "acetylacetonate, C5H7O2"}, "face": "Al₃Sc(111)", "about": "Part of a network of reactions for the thermal atomic layer deposition of Al3Sc on itself. The slab was cut from the crystal at rev-vdW-DF2's lattice (a = 4.094 Å), and is 7.3 Å thick, with its lowest 50% of atoms held and Al and Sc outermost. In rev-vdW-DF2 it had the lowest surface energy of 9 endings of 5 low-index faces that aren't polar, each in its smallest cell, at chemical potentials midway between those of the film's equilibria with its two neighbouring solids. In rev-vdW-DF2's tests of this slab with Cl, CO and an adatom, a finer k-mesh than the energies' moved an energy of adsorption by up to 0.03 eV (2.3%), a wider cell (where the site was the same) by 0.04 eV (2.8%), and more held layers by 0.11 eV (7.6%), where the percentages are of those energies' mean size.", "method": "Plane-wave PAW DFT in our DFT code. rev-vdW-DF2 made the structures and vibrations, from starts that learned potentials proposed, and r²SCAN+rVV10, optB88-vdW and RPBE are single points on those structures. optB88-vdW is close kin to rev-vdW-DF2, so their agreement shows little. RPBE has no dispersion, so it binds large fragments too weakly, to the slab and to each other. A star marks what is adsorbed. Energies are electronic, with no zero-point energy unless they say so. PET-MAD ran with D3 dispersion. The slab is Al84Sc28, with its lowest 56 atoms held, in a cell of 2.03 nm² by 30 Å, with a dipole correction. Its k-mesh is 2×2 shifted for structures and 2×2 shifted for energies, which are extrapolated from a Gaussian smearing of 0.2 eV. Each energy had a search for lower electronic states. rev-vdW-DF2's also tested for a magnet, and the other methods have spin only where it found one. In a bond or a structure the slab's atoms are marked (s) and the layer's (l), and z is from the slab's highest atom under the layer alone. Atoms count as bonded within 1.22 times the sum of their covalent radii plus 0.1 Å, and hollows of different stacking aren't told apart. Wavenumbers are with the slab held still, so by the reduced mass the stretch of a bond to one of its atoms is too low, by up to about half where that atom is much the lighter. The layer is held still too, so the stretch of a heavy atom's bond to one of its light atoms can be several times too low. The layer's copies are spectators, and whatever the equation names is added to them. Every structure has that same count, which stay whole on the slab but are arranged anew, and its energy is taken against the layer alone, as its own search arranged it, which needn't be the lowest way. What is added can squeeze the spectators into the rest of a small cell, which can cost more than on a wide face at this coverage. Only a metal atom that is added, bare or in a complex, may bond to spectators, and not if one of its ligands is their like. Any other bond to one counts as another species, and so as another step. Whether such a layer would form, or last at a process's temperature, isn't tested here.", "the_layer_alone_in_rev-vdW-DF2": {"copies_by_their_bonds": {"C to 1 Al and 1 Sc; H to 1 Sc": 4, "C to 1 Al and 1 Sc; C to 1 Sc": 3}}, "known_errors": ["Against 9 binding energies of H, O and small molecules on Ru, Rh and Ir, derived from measurements, the mean absolute error was 0.33 eV (29% of the mean size) in rev-vdW-DF2, 0.49 (43%) in r²SCAN+rVV10, 0.33 (29%) in optB88-vdW and 0.29 (25%) in RPBE. In rev-vdW-DF2, all of them were too strong. RPBE's error is mostly that of NH₃ and two alkanes, which it binds too weakly or not at all. In rev-vdW-DF2, 7 differences between them of over 0.2 eV (0.61 on average) were 25% off, and 100% had the right sign. So rev-vdW-DF2 missed our pass mark (0.2 eV and 25%, with differences under 50% off and 85% right in sign). Trends between faces are barely tested. No measured case had a halogen, a precursor or a large ligand, or was on Mo or a compound.", "In all 26 whole reactions that were checked against tabulated enthalpies (of metal halides, carbonyls and RuO₄), all four methods put the way from the gaseous precursor to the film too far uphill, by a mean 1.6 to 1.9 eV a molecule (47% to 57% of the mean size). Their spread doesn't show this error, and how it's shared among the steps is unknown.", "That check is of clean faces. Among spectators only two values were checked, water's binding among O on Ru and CO's barrier to burning among O on Rh (with 0.44 of a layer, against the measured 0.5), and the mean absolute error was 0.18 eV (20% of the mean size) in rev-vdW-DF2, 0.33 (37%) in r²SCAN+rVV10, 0.18 (21%) in optB88-vdW and 0.27 (30%) in RPBE. These are too few for a pass.", "A lower arrangement may exist. A fragment that is no step's reactant has seldom had such a start.", "Of 161 random states and tops on covered faces, a search twice as long from another seed found one lower by over 0.1 eV for 29 (18%), by 1.12 eV at most, and only a higher one for 25. It found one for 1 of the 2 that had none.", "In 14 random cases with no spin in the narrower cells, VASP's r²SCAN+rVV10 gave the saddles' heights over their two ends within 0.008 eV of this program's on average (1.0% of their mean size), and 0.04 eV at worst."], "search": "The learned potential PET-MAD relaxed 56 starts, and then 32 changes to the lowest. The starts brought the free molecule down onto the layer or into a hole in it, or took its poses from the clean face, so a lower form may lie behind a barrier. Another learned potential relaxed the lowest again. DFT relaxed 5 of the proposed structures.", "reaction": "Sc(acac)3(g) → Sc(acac)3*", "its_energy_eV": {"covered": {"rev-vdW-DF2": -1.43, "r²SCAN+rVV10": -1.48, "optB88-vdW": -1.9, "RPBE": 3.49, "range": "5.39 eV, 260% of their mean size (0.47 eV without RPBE)", "signs": "differ, but only by RPBE's"}, "clean": {"rev-vdW-DF2": -2.92, "r²SCAN+rVV10": -3.1, "optB88-vdW": -3.14, "RPBE": 0.71}}, "rise_from_the_clean_face_eV": {"rev-vdW-DF2": 1.48, "r²SCAN+rVV10": 1.63, "optB88-vdW": 1.24, "RPBE": 2.78, "range": "1.54 eV, 86% of their mean size (0.39 eV without RPBE)", "signs": "agree"}, "entrance": "PET-MAD pressed the molecule through the layer onto the slab and lifted it off in several ways, and DFT relaxed only the highest point of the lowest one or two, with the height of its centre held and springs that keep its bonds from stretching far, which can raise it. A point whose layer then moved by over 0.8 Å is passed over, so the easiest way in may be lower. It lay 4.6 Å from the slab, and at -0.21 eV against the free molecule in rev-vdW-DF2. So no clear barrier over the gas was seen, but the potential may hide one further in. The layer moved by up to 0.3 Å in that relaxation, so a point further in may lie higher.", "in_rev-vdW-DF2": {"bonded": "Sc to 3 Al; C to 1 Sc (×3); O to 1 Al (×2); C to 1 Al; O to 1 Al and 1 Sc; O to 1 Sc", "bonded_on_the_clean_face": "Sc to 3 Al; C to 1 Sc (×2); O to 1 Al (×2); C to 1 Al and 1 Sc; C to 1 Al; O to 1 Al and 1 Sc; O to 1 Sc", "bonds_to_the_slab_Å": {"Sc1–Al(s)": [3.06, 3.19, 3.34], "C20–Sc(s)": [2.67], "O21–Al(s)": [1.91], "C22–Sc(s)": [2.44], "C24–Sc(s)": [2.56], "O29–Al(s)": [1.87], "C34–Al(s)": [2.19], "O35–Al(s)": [1.95], "O35–Sc(s)": [2.31], "O43–Sc(s)": [2.23]}, "own_bonds_Å": {"C2–C6": 1.5, "Sc1–O7": 2.1, "C6–O7": 1.28, "C6–C8": 1.4, "C8–C10": 1.4, "C10–C11": 1.5, "Sc1–O15": 2.1, "C10–O15": 1.28, "C16–C20": 1.5, "Sc1–O21": 2.17, "C20–O21": 1.4, "C20–C22": 1.39, "C22–C24": 1.44, "C24–C25": 1.52, "Sc1–O29": 2.12, "C24–O29": 1.43, "C30–C34": 1.53, "Sc1–O35": 2.24, "C34–O35": 1.5, "C34–C36": 1.48, "C36–C38": 1.36, "C38–C39": 1.5, "Sc1–O43": 2.14, "C38–O43": 1.38}, "bader_charge_e": -3.23, "bader_charges_e": {"Sc1": 2.0, "C2": 0.01, "C6": 0.77, "O7": -1.18, "C8": -0.06, "C10": 0.77, "C11": 0.01, "O15": -1.18, "C16": 0.03, "C20": 0.34, "O21": -1.33, "C22": -0.17, "C24": 0.14, "C25": 0.02, "O29": -1.32, "C30": 0.0, "C34": -0.11, "O35": -1.32, "C36": -0.08, "C38": 0.43, "C39": 0.02, "O43": -1.25}, "work_function_eV": {"the_layer_alone": 3.45, "with_it": 2.91}, "to_the_nearest_spectators_Å": ["H31–H(l) 2.03", "H26–H(l) 2.14", "H19–H(l) 2.21"], "structure_Å": "Sc1 0.00 0.00 2.38; C2 2.33 0.53 6.13; H3 2.71 1.53 5.86; H4 2.14 0.49 7.21; H5 3.13 -0.19 5.87; C6 1.10 0.22 5.31; O7 1.26 0.26 4.04; C8 -0.11 -0.08 5.94; H9 -0.15 -0.09 7.03; C10 -1.28 -0.38 5.22; C11 -2.56 -0.71 5.94; H12 -3.34 0.00 5.64; H13 -2.45 -0.69 7.03; H14 -2.90 -1.71 5.63; O15 -1.34 -0.40 3.94; C16 -1.21 -3.88 2.85; H17 -1.47 -3.35 3.79; H18 -0.75 -4.85 3.11; H19 -2.15 -4.08 2.31; C20 -0.27 -3.04 2.05; O21 -0.81 -1.84 1.58; C22 1.10 -3.16 2.24; H23 1.44 -4.07 2.74; C24 2.14 -2.26 1.82; C25 3.32 -2.19 2.76; H26 3.65 -3.21 3.04; H27 3.03 -1.65 3.68; H28 4.19 -1.67 2.32; O29 1.66 -0.96 1.48; C30 -3.34 1.97 2.73; H31 -3.61 2.89 3.28; H32 -4.26 1.64 2.21; H33 -3.04 1.20 3.46; C34 -2.21 2.26 1.75; O35 -1.68 0.95 1.24; C36 -1.14 3.02 2.42; H37 -1.50 3.86 3.03; C38 0.21 2.85 2.40; C39 1.15 3.69 3.21; H40 1.89 4.18 2.55; H41 0.62 4.46 3.79; H42 1.72 3.04 3.91; O43 0.82 1.85 1.68; Al(s) 1.52 -0.61 -0.36; Al(s) -1.10 -1.66 -0.30; Al(s) -0.63 1.14 -0.39; Sc(s) 1.12 -3.51 -0.17; Al(s) -2.81 3.19 -0.14; Sc(s) -3.39 0.27 -0.15; Sc(s) 2.10 2.21 -0.10; H(l) -4.04 4.55 2.21; H(l) 4.91 -4.85 2.51; H(l) -3.92 -5.34 1.85"}, "run_times": ["a search for a fragment's layers with the learned potential PET-MAD (287 atoms): 15,660 s on 16 vCPUs (Intel Xeon).", "anneals by molecular dynamics, and relaxations with a learned potential, and not DFT (161 atoms): 42 s on one shared H100.", "relaxations with a learned potential, and not DFT, 2 runs (161 to 204 atoms): 2 to 3 s each on one shared H100.", "rev-vdW-DF2 relaxation of a slab in our DFT code, 10 runs (161 to 204 atoms): 114 to 1,459 s each on 16 vCPUs (AMD EPYC, Intel Xeon).", "rev-vdW-DF2 single point on a slab in our DFT code, with a search for lower electronic states, 8 runs (161 to 204 atoms): 54 to 639 s each on 16 vCPUs (AMD EPYC, Intel Xeon).", "a search for a fragment's poses with the learned potential PET-MAD (155 atoms): 2,924 s on 16 vCPUs (AMD EPYC).", "a search for a fragment's poses among spectators with the learned potential PET-MAD (204 atoms): 3,720 s on 16 vCPUs (AMD EPYC).", "r²SCAN+rVV10 single point on a slab in our DFT code, with a search for lower electronic states, 4 runs (161 to 204 atoms): 143 to 376 s each on 16 vCPUs (AMD EPYC, Intel Xeon).", "optB88-vdW single point on a slab in our DFT code, with a search for lower electronic states, 4 runs (161 to 204 atoms): 73 to 166 s each on 16 vCPUs (AMD EPYC, Intel Xeon).", "RPBE single point on a slab in our DFT code, with a search for lower electronic states, 4 runs (161 to 204 atoms): 43 to 140 s each on 16 vCPUs (AMD EPYC, Intel Xeon).", "rev-vdW-DF2 force constants of an adsorbate by finite differences in our DFT code, 8 runs (204 atoms): 869 to 1,933 s each on 16 vCPUs (AMD EPYC, Intel Xeon).", "rev-vdW-DF2 relaxation with a molecule's height held in our DFT code, with the learned potential PET-MAD choosing the steps (204 atoms): 391 s on 16 vCPUs (AMD EPYC)."]}